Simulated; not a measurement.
{"formula": "Rb4CdNp3O12", "space_group": "Im-3m", "property": "relaxed structure and formation energy", "method": {"name": "r²SCAN", "program": "dft", "known_error": "On compounds of Pa to Cm in our tests, with or without rVV10, it missed over 50 measured formation enthalpies by 0.07 to 0.08 eV per atom and 147 volumes by 2.2% on average."}, "notes": ["A learned potential took the relaxation's first steps, and DFT finished it. No distortion of lower symmetry was looked for, except any that an order of spins or orbitals brings, so the crystal may be unstable against one.", "The values with spin–orbit coupling rest on a further run, with no atom moved and the spins started along c. All the others leave it out. With Pa to Cm we haven't tested the coupling's effect on the formation energy against measurement, and it can differ much between functionals and between programs.", "The hull is built from a list of measured and predicted phases of these elements, in the same method. Most of those were relaxed by a learned potential and then loosely by DFT, which in a few left the potential's cell as it was.", "In our tests the cohesive energies of Th to Cm missed by up to 1 eV per atom.", "A label such as O1 counts that element's sites, in the structure's order.", "The formation energy is relative to bcc Rb, hcp Cd, α-Np and O₂ molecules.", "Our list of phases has no other structure of this formula, so none was compared.", "A partly filled 5f shell has several states in r²SCAN, and a calculation can end in one that is up to 0.1 eV per atom above the lowest, with another gap and another ranking of the magnetic orders.", "The moments on neptunium are the spins alone, without the orbital moment, which opposes the spin and is usually as large or larger. The real moments on neptunium, and their order, may be quite different, or they may vanish.", "Neptunium has no stable isotope, so this crystal is radioactive.", "With spin–orbit coupling a gap in r²SCAN is usually too narrow, so it needn't be nearer the real one than the gap without.", "r²SCAN can choose the wrong magnetic order, or give one to a crystal that really has none."], "caution": "Some of these results are doubtful; see the notes after them.", "values": {"formation_energy_eV_per_atom": -2.67, "energy_above_hull_meV_per_atom": 0, "cohesive_energy_eV_per_atom": 5.23, "band_gap_eV": 1.72, "density_g_per_cm3": 7.13, "volume_Å3_per_atom": 15.81, "magnetic_order": "antiferromagnetic", "kind_of_order_is_decided_in_this_method": true, "net_moment_μB_per_formula_unit": 0.0, "formation_energy_with_spin_orbit_eV_per_atom": -2.705, "band_gap_with_spin_orbit_eV": 1.19, "dimensions_of_bonding": 3, "is_polar": false, "nearest_neighbours_Å": {"Np–O": 1.94, "Cd–O": 2.36, "Rb–O": 3.03}, "neighbours": {"Rb": "12 O (6 at 3.03 and 6 at 3.04 Å) [RbO₁₂ cuboctahedron]", "Cd": "6 O at 2.36 Å [CdO₆ octahedron]", "Np": "6 O (2 at 1.94 and 4 at 2.15 Å) [NpO₆ octahedron, uneven bonds]", "O1": "2 Np at 2.15 Å (180° apart) and 4 Rb at 3.03 Å", "O2": "1 Np at 1.94 Å, 1 Cd at 2.36 Å and 4 Rb at 3.04 Å"}, "shortest_distances_of_other_pairs_Å": {"Rb–Cd": 3.72, "Rb–Np": 3.72}, "lowest_mixture_of_other_formulas": [{"formula": "Rb2Np2O7", "space_group": "Imma", "share_of_atoms": 0.55, "formation_energy_eV_per_atom": -2.879, "structure_is_by_analogy": true}, {"formula": "Rb2NpO4", "space_group": "I4/mmm", "share_of_atoms": 0.35, "formation_energy_eV_per_atom": -2.708, "structure_is_from": "the Materials Project"}, {"formula": "CdO", "space_group": "Fm-3m", "share_of_atoms": 0.1, "formation_energy_eV_per_atom": -1.257, "structure_is_from": "the Materials Project"}], "energy_above_that_mixture_meV_per_atom": -13}, "structure": {"cell": {"a": 8.583}, "sites": [["Rb", "8c", 0.25, 0.25, 0.25], ["Cd", "2a", 0, 0, 0], ["Np", "6b", 0, 0.5, 0.5], ["O", "12d", 0.25, 0, 0.5], ["O", "12e", 0.2744, 0, 0]], "relaxed_in": "r²SCAN", "before_relaxation": {"source": "a calculated one from the Alexandria database", "space_group": "Im-3m", "cell": {"a": 8.676}, "sites": [["Rb", "8c", 0.25, 0.25, 0.25], ["Cd", "2a", 0, 0, 0], ["Np", "6b", 0, 0.5, 0.5], ["O", "12d", 0.25, 0, 0.5], ["O", "12e", 0.275, 0, 0]]}}, "notes_on_the_results": {"notes": ["Through its 6 O, Cd shares corners with 6 Np. Through its 6 O, Np shares corners with 2 Cd and 4 Np (Np–O–Np 180°). That count leaves out Rb.", "Whether the band gap is direct is left open, since the calculated cell, of 40 atoms, is nearly 8 copies of a smaller one, whose bands it folds together. r²SCAN puts the filled 5f levels of neptunium too high and the empty ones too low, so the real gap may be much wider than r²SCAN's, as it was by 1.5 to 2 eV in our tests of three dioxides.", "Its band edges weren't searched for again with spin–orbit coupling, so its gap with that may be too wide."]}, "run_times": {"relaxation_and_ground_state": ["The learned potential PET-OMat, first guess at the structure, which DFT may not use (20 atoms): 11 s on 4 vCPUs (AMD EPYC).", "r²SCAN single point, 9 runs: from 12 s (20 atoms, 3×3×3 k-mesh, light settings) to 50 s (20 atoms, 5×5×5 k-mesh, spin-polarised) on 4 vCPUs, summing to 5.1 min.", "r²SCAN single point, 5 runs (spin-polarised): from 10 s (20 atoms, 3×3×3 k-mesh, light settings) to 55 s (40 atoms, 16 k-points, light settings) on 16 vCPUs, summing to 2.5 min.", "r²SCAN relaxation (20 atoms, 3×3×3 k-mesh, spin-polarised, 5 steps): 71 s on 4 vCPUs (AMD EPYC).", "r²SCAN single point with band energies, 3 runs (40 atoms, spin-polarised): from 34 s (54 k-points, bands at 27 k-points) to 47 s (3×3×3 k-mesh, bands at 10 k-points) on 16 vCPUs, summing to 1.9 min.", "r²SCAN+SOC single point with band energies (40 atoms, 3×3×3 k-mesh, bands at 10 k-points): 12 min on 16 vCPUs (Intel Xeon).", "Together these used 4.9 vCPU-hours."]}}